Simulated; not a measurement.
{"material": "amorphous SiO₂/largely crystalline HfO₂ with an oxide layer of 75% Lu and 25% P", "family": "dipole layers between amorphous silica and largely crystalline hafnia", "design": {"dopant": "Lu", "codopant": "P", "share": 25}, "added_cations_1e14_per_cm2": {"Lu": 5.44, "P": 1.81}, "method": "Learned potentials made this structure. NEP89 quenched the two films, and PET-MAD relaxed them, and then, with every mass set to 25 u, melted the middle of the stack at 5000 K, held it at 3200 K for 4.5 ps, cooled it to 1400 K in 9 ps and then to 100 K, and relaxed it. r²SCAN in our DFT code at 500 eV (PAW, Γ point, dipole correction) then relaxed it for up to 12 steps, towards 0.12 eV/Å. Atoms tagged 0 stayed where the potentials put them, and those tagged 2 moved as one body. The undoped stacks' and crystalline oxides' values were calculated beforehand in our DFT code, with the same PAW files. A threshold shift is the vacuum step of a blank, which is the same stack with a layer of HfO₂, less this stack's. In trials with P alone, no chain of bonds joined the silica to the hafnia in 3 of 16 cells. The shift of such a cell is that of two separate faces with the oxide between them, and not of a bonded gate stack.", "check_against_measurements": {"summary": "This method missed its check against measured shifts twice. At first, against the stack with no layer, only three of La, Al, Y, Mg and Sc had the right sign, where four were asked. The blank was brought in after that, and Ti, Ta, Sr and three lanthanides were tried, the last with Y standing in for them in the melt. Differences between layers were then 0.32 V off (root mean square), where 0.25 was allowed and predicting no change gives 0.44. Against the blank, ten of the 11 shifts were too negative, and two of the three measured as positive weren't reproduced. The most negative shift was about twice the largest reported for it, and for the four new elements with negative measured shifts, differences were no better than predicting none. So the check supports a large change's direction, and not its size. Most measured doses are unknown, and two values are inferred from abstracts. The other elements, and the gap, thickness and energy, are unchecked.", "properties": {"threshold shift": {"bar": "missed, with differences between layers 0.32 V off, where 0.25 was allowed and predicting no change gives 0.44, and two of three measured positive shifts not reproduced", "least_change_taken_as_resolved": "0.75 V"}}}, "limits": "There is no silicon channel, gate metal or fixed charge, and the layer was put at the interface by hand. The potentials have no explicit long-range electrostatics. PET-MAD's energies favour large dipoles more than r²SCAN's do, so it probably exaggerates differences between layers. The slab's free faces can set its gap. The melt's height is fixed by an assumed volume for each oxide, which the added thickness mostly repeats.", "zero_of_the_shifts": "The blank only adds HfO₂ to HfO₂, which should shift nothing, yet its vacuum step lies 0.26 ± 0.05 V from that of the stack with no layer, for an unknown cause. So the zero of these shifts is unsure by about that much, and those from the blank were mostly more negative than the measured ones.", "cells": 125, "threshold_shift_V": {"mean": -0.301, "standard_error": 0.088}, "added_thickness_angstrom": {"mean": 2.858, "standard_error": 0.024}, "slab_gap_r2SCAN_plus_HSE06_opening_eV": {"mean": 4.874, "standard_error": 0.049}, "energy_per_cation_from_crystalline_oxide_eV": {"mean": -0.124, "standard_error": 0.034}, "single_cells_shifts_V": [-0.14, 0.21, 2.23, 0.16, -0.76, 0.91, 0.95, 0.74, -0.78, 0.12, -0.74, -1.24, -0.24, -0.67, -1.01, -0.88, -2.4, -0.39, 1.17, 1.23, -0.5, 1.59, -0.14, 0.72, -1.41, 0.34, 0.4, -1.3, 0.36, 0.56, 0.33, -0.16, -0.83, 0.37, -1.47, -0.25, -1.68, 0.06, -2.26, 1.2, 0.37, 0.19, -0.83, -0.49, -0.03, -0.48, 1.15, -1.69, -1.26, -0.19, 0.99, 0.37, 1.13, 0.58, -2.32, 0.56, -0.07, -0.77, -0.13, 0.96, 0.06, -0.27, -2.56, -0.46, -1.21, -2.29, 1.02, -0.37, 0.5, -0.27, 0.49, 0.72, 0.39, -2.26, -0.39, 0.28, -1.61, -0.99, -0.98, -0.96, -0.38, -0.08, -0.77, -0.83, -0.98, -0.83, -1.19, -1.32, 0.0, 0.53, 0.33, 1.59, -0.35, 0.46, -2.33, -1.46, -0.89, -1.09, -0.2, 0.18, 0.2, -0.73, -1.89, -0.65, 1.81, 0.12, 0.03, -1.07, 0.57, -0.66, 0.84, -0.76, -1.45, -1.18, 0.56, -0.96, -0.13, 0.57, -0.54, 0.62, -1.9, -1.57, 0.7, -0.14, -1.76], "report": "Means over 125 cells, each ± its standard error. Learned potentials melted, quenched and relaxed them, and r²SCAN relaxed their middles further.\nLeft out: 2 because an atom of the melt reached an outer face; 1 because the gap was under 0.2 eV.\nThreshold shift from the blank: −0.30 ± 0.09 V. Single cells scatter by 0.98 V, with quartiles of −0.96, −0.24 and +0.39 V.\nThat is a dipole of −0.11 ± 0.03 D for each added cation, counted positive where the hafnia's side is positive.\nFrom the stack with no layer, the shift would be −0.05 ± 0.09 V. The check against measurements didn't settle which zero is better.\nFormal ionic charges on the same atoms, with no electronic screening, would give −0.19 ± 0.33 V from the blank.\nIn 4 of the cells, HSE06 at fixed atoms moves the shift by +0.03 ± 0.03 V. That isn't included.\nNo measured shift was compared for Lu.\nNo measured shift was compared for P.\nLu: effective coordination number 5.1, with Lu–O bonds of 2.20 Å. Of its oxygens, 41% also bind Si and 52% Hf. Its depths have a standard deviation of 2.0 Å.\nP: effective coordination number 3.9, with P–O bonds of 1.54 Å. Of its oxygens, 16% also bind Si and 42% Hf. Its depths have a standard deviation of 1.3 Å.\nAgainst the stack with no layer, Si–O–Si bridges change by −2.0 ± 0.2 a cell, and oxygens on just one Si by +4.1 ± 0.4. Against the blank, whose HfO₂ itself opens about two bridges, they change by −0.0 ± 0.2 and +0.0 ± 0.4.\nThickness added to the stack with no layer: +2.86 ± 0.02 Å. The melt was held 2.85 Å taller, by an assumed 39.2 Å³ for each added cation with its oxygen, so this thickness mostly repeats an input.\nGap of the whole slab: 4.87 ± 0.05 eV, against 5.09 in the blank. It is r²SCAN's mean of 3.81 eV, plus the 1.06 eV that HSE06 adds in 4 of the cells.\nIn r²SCAN the highest filled state lies 92% on O, with 26% in the two unmelted outer layers. In r²SCAN the lowest empty state lies 47% on O, 44% on Hf, 6% on Si, with 61% in the two unmelted outer layers. A state's shares are as our DFT code divides it among the atoms, and another division would give other shares.\nEnergy to take in a cation from Lu₂O₃ (space group 206, relaxed in r²SCAN in VASP) and P₂O₅ (space group 62, relaxed in r²SCAN in VASP): −0.12 ± 0.03 eV. It includes what the fast quench leaves in the glass.\nIn trials with P alone, no chain of bonds joined the silica to the hafnia in 3 of 16 cells. The shift of such a cell is that of two separate faces with the oxide between them, and not of a bonded gate stack.\nr²SCAN's root mean square force on the melted atoms was 0.22 eV/Å before it relaxed them. The largest force left in a cell has a median of 0.10 eV/Å, and is at most 3.23.", "run_times": ["melt and quench of 2 cells with the learned potential PET-MAD, 64 runs (166 atoms): 4,031 to 7,036 s each on 4 vCPUs (AMD EPYC).", "r²SCAN relaxation in our DFT code, 126 runs (166 atoms): 109 to 1,159 s each on 16 vCPUs (AMD EPYC, Intel Xeon).", "HSE06 single point in our DFT code, 4 runs (166 atoms): 487 to 1,197 s each on 16 vCPUs (AMD EPYC, Intel Xeon)."]}